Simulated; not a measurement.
{"formula": "Ca2Ni3IrSn4", "space_group": "P-4m2", "property": "orbital make-up of the electronic states", "method": {"name": "r²SCAN, with Löwdin's projections of the states", "program": "our DFT code", "known_error": "In our tests on 61 crystals, our DFT code and VASP agreed within 0.05 eV on a centre and 1 point on a share nine times in ten, but another choice of orbitals often changes a share by 10 to 60% of itself, and typically moves a centre by 0.1 eV, or by 0.3 for an early metal's d and 0.7 for a metal's p."}, "notes": ["Our DFT code projects the states on free atoms' orbitals, made orthogonal by Löwdin's method, and our own script averages over energy, so counts and shares are approximate.", "A shell's centre is the mean energy of the middle 80% of its filled states, over all its element's atoms, and its marks are the means around their 10% and 90% points. Its count includes its share of the bonds, so a formally empty shell has one too.", "Energies are from the Fermi level, and states are counted down to −12 eV, or −17 for Sn 5s and Sn 5p. A shell may have gaps between its marks, so its centre is a mean and needn't be a level. Weight in a distant band can pull a mark far out, and the centre too.", "Densities of states are of both spins, and are converged to about 5%, except beside narrow peaks and in dips. Those at the Fermi level are averaged over about 0.1 eV, so beside a steep edge they take in its tail.", "The rest of the states lies in shells that aren't named, such as most elements' outer s, or in no orbital, as between the atoms. Most metals' empty p shells aren't projected on, so their neighbours' counts and shares take in part of that weight.", "The empty d shell of Ca is projected on for the shares, and not for the counts.", "The d shell of Ca is wide enough to take in part of the neighbours' states, so its weight at the Fermi level can be too high.", "These states are calculated without spin–orbit coupling, which would split Ir 5d and Sn 5p."], "caution": "The crystal's structure or ground state is in some doubt; see the notes after the results.", "structure": {"cell": {"a": 4.34, "c": 10.625}, "sites": [["Ca", "2g", 0, 0.5, 0.2465], ["Ni", "1a", 0, 0, 0], ["Ni", "2g", 0, 0.5, 0.6296], ["Ir", "1b", 0.5, 0.5, 0], ["Sn", "1c", 0.5, 0.5, 0.5], ["Sn", "1d", 0, 0, 0.5], ["Sn", "2g", 0, 0.5, 0.8651]], "relaxed_in": "r²SCAN", "starting_structure": "a calculated one from the Alexandria database"}, "values": {"filled_shells": {"Ni 3d": {"electrons_per_atom": 9.0, "centre_eV": -1.79, "lower_mark_eV": -2.9, "upper_mark_eV": -1.0}, "Ir 5d": {"electrons_per_atom": 8.3, "centre_eV": -2.67, "lower_mark_eV": -4.4, "upper_mark_eV": -1.2}, "Sn 5s": {"electrons_per_atom": 1.5, "centre_eV": -7.82, "lower_mark_eV": -9.9, "upper_mark_eV": -3.2}, "Sn 5p": {"electrons_per_atom": 3.1, "centre_eV": -3.17, "lower_mark_eV": -6.1, "upper_mark_eV": -0.7}}, "states_at_the_fermi_level_per_eV_per_atom": 0.45, "mean_states_per_eV_per_atom_in_ranges_from_the_fermi_level": {"−1.5 to 0 eV": 0.82, "−0.3 to 0 eV": 0.52, "0 to 0.3 eV": 0.42, "0 to 1.5 eV": 0.43}, "shares_at_the_fermi_level_percent": {"Sn 5p": 33, "Ni 3d": 30, "Ca 3d": 14, "Ir 5d": 11, "Sn 5s": 3, "the rest": 9}, "states_at_the_fermi_level_per_eV_per_atom_of_its_element": {"Ca 3d": 0.32, "Ni 3d": 0.44, "Ir 5d": 0.51, "Sn 5s": 0.033, "Sn 5p": 0.36}}, "ground_state": {"method": "r²SCAN", "program": "our DFT code", "energy_above_hull_meV_per_atom": 47, "magnetic_order": "antiferromagnetic", "kind_of_order_is_decided_in_this_method": false}, "notes_on_the_results": {"notes": ["Within 1.5 eV of the Fermi level the density of states, per eV and atom and averaged over about 0.1 eV, is highest (2.47) at the lower end of that range. Within 1.5 eV of the Fermi level it is lowest (0.32) at the upper end of that range.", "The remaining notes are on the crystal's structure and ground state.", "The magnetic order is undecided, since the lowest states are too close to rank with confidence. DFT often gives a metal weak moments that the real one lacks, so this one's may not be real."]}, "run_times": {"this_property": ["Our DFT code, r²SCAN single point with density of states, 2 runs (20 atoms, 6×6×6 k-mesh, 11×11×11 k-mesh for the density of states, spin-polarised): 5.5 to 5.7 min each on 16 vCPUs (AMD EPYC).", "Of these, the runs added for the analysis of the shells (methods run: r²SCAN) used 92 vCPU-minutes.", "Of these, the runs added for the analysis of the Fermi level (methods run: r²SCAN) used 88 vCPU-minutes.", "A calculation may also rest on runs that weren't added for it."]}}